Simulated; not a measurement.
{"series": "decomposition of an adsorbed fragment, as the reaction changes (crystal: Si; face: (001)-2×1; cover of the other sites: none; other atom's group: Cl; a guest atom: with one C atom just under the site; at the two atoms of one dimer (Si–SiH₂Cl and Si–Cl))", "what_changes": "the reaction", "about": "These values are gathered from the members' own records, and the series may have further members that aren't given here. A pair of members is compared in the methods that have both. The methods disagree on it if two put it in opposite orders, each by more than any stated margin, and it's otherwise too close to tell if one is within that margin. Signs are counted likewise. A percentage is null where the mean size is within the margin. Agreement between methods doesn't show that they're right.", "quantities": [{"quantity": "the reaction energy, in eV", "methods_and_checks": ["Plane-wave PAW DFT on slabs in the DFT code, with no zero-point terms. A learned potential proposed the structures, r²SCAN+rVV10 converged them, and any other method is a single point on those. This sort of step missed our check against measurements. Against a barrier that we estimated from the measured lifetime of SiH₃ on Si(001) and an assumed prefactor, with zero-point terms added and the lowest of our mechanisms, r²SCAN+rVV10 was 0.34 eV too low (36% of its size). On the same structures the error was 0.34 eV (37%) in HSE06-D3(BJ), 0.53 eV (56%) in rev-vdW-DF2, 0.40 eV (43%) in RPBE. RPBE has no dispersion term, so can put a state that dispersion binds, as it does a large adsorbed molecule, far too high. The methods' agreement is therefore also counted without it."], "members": [{"member": "SiH₂Cl* → SiHCl* + H*", "note": "Its own record lists a doubt.", "r²SCAN+rVV10": -1.17, "HSE06-D3(BJ)": -1.1, "rev-vdW-DF2": -1.0, "RPBE": -1.09}, {"member": "SiH₂Cl* → SiH₂* + Cl*", "note": "Its own record lists a doubt.", "r²SCAN+rVV10": -1.17, "HSE06-D3(BJ)": -1.11, "rev-vdW-DF2": -1.01, "RPBE": -1.11}], "agreement": {"margin": 0.03, "all methods but RPBE": {"on_each_member's_sign": {"agree": 2, "disagree": 0}, "on_each_pair's_order": {"agree": 0, "disagree": 0, "too_close_to_tell": 1}}, "all methods": {"on_each_member's_sign": {"agree": 2, "disagree": 0}, "on_each_pair's_order": {"agree": 0, "disagree": 0, "too_close_to_tell": 1}}, "HSE06-D3(BJ) against r²SCAN+rVV10": {"on_each_member's_sign": {"agree": 2, "disagree": 0}, "on_each_pair's_order": {"agree": 0, "disagree": 0, "too_close_to_tell": 1}, "mean_difference": 0.065, "mean_absolute_difference_as_percent_of_the_mean_size": 5.6, "mean_absolute_difference_in_changes_between_members_as_percent_of_their_mean_size": null}, "rev-vdW-DF2 against r²SCAN+rVV10": {"on_each_member's_sign": {"agree": 2, "disagree": 0}, "on_each_pair's_order": {"agree": 0, "disagree": 0, "too_close_to_tell": 1}, "mean_difference": 0.165, "mean_absolute_difference_as_percent_of_the_mean_size": 14.1, "mean_absolute_difference_in_changes_between_members_as_percent_of_their_mean_size": null}, "RPBE against r²SCAN+rVV10": {"on_each_member's_sign": {"agree": 2, "disagree": 0}, "on_each_pair's_order": {"agree": 0, "disagree": 0, "too_close_to_tell": 1}, "mean_difference": 0.07, "mean_absolute_difference_as_percent_of_the_mean_size": 6.0, "mean_absolute_difference_in_changes_between_members_as_percent_of_their_mean_size": null}}}]}